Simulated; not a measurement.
{"formula": "SrAg2TeO6", "space_group": "P2_1/c", "property": "Bader charges", "method": {"name": "r²SCAN, with Bader's analysis of the density", "program": "our DFT code", "known_error": "In our tests on over 100 crystals, our DFT code's and VASP's mean charges of an element differed by 0.01 e in the median, and by about 0.3 e at most, in perchlorates, where our DFT code's match a calculation with all the electrons."}, "notes": ["A Bader charge is not an oxidation state: in a salt it's usually smaller, and in an alloy it also counts how the atoms share the space.", "Our own script averages the atoms' charges, and gives any maximum of the density on a bond between two like atoms of a non-metal or metalloid to those atoms.", "The values leave out spin–orbit coupling.", "The remaining notes are on the crystal's structure and ground state.", "r²SCAN can choose the wrong magnetic order, or give one to a crystal that really has none."], "caution": "The crystal's structure or ground state is in some doubt; see the notes after the results.", "structure": {"cell": {"a": 5.429, "b": 6.001, "c": 9.738, "beta": 120.94}, "sites": [["Ag", "4e", 0.225, 0.0715, 0.7134], ["Sr", "2a", 0, 0, 0], ["Te", "2d", 0.5, 0, 0.5], ["O", "4e", 0.1512, 0.1036, 0.2977], ["O", "4e", 0.2702, 0.6681, 0.0561], ["O", "4e", 0.452, 0.2488, 0.6091]], "relaxed_in": "r²SCAN", "starting_structure": "a calculated one from the Alexandria database"}, "values": {"mean_charges_e": {"Ag": 0.96, "Sr": 1.66, "Te": 3.38, "O": -1.16}, "mean_basin_volumes_Å3": {"Ag": 15.9, "Sr": 16.6, "Te": 8.6, "O": 13.2}}, "ground_state": {"method": "r²SCAN", "program": "our DFT code", "energy_above_hull_meV_per_atom": 76, "magnetic_order": "antiferromagnetic"}, "notes_on_the_results": {"notes": ["The remaining notes are on the crystal's structure and ground state.", "In r²SCAN, a gap as narrow as this crystal's is often half the real one, or less."]}, "run_times": {"this_property": ["Our DFT code, r²SCAN single point with Bader charges (40 atoms, 72 k-points, spin-polarised): 1.9 min on 16 vCPUs (AMD EPYC)."]}}